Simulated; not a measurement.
{"formula": "Co13Pt3", "space_group": "P-6m2", "property": "plasma frequency and Fermi velocity", "method": {"name": "r²SCAN", "program": "The DFT code and BoltzTraP2 26.3.1", "known_error": "In our tests on 28 metals, its plasma frequencies missed the measured ones by 13% in the median and were mostly too high, most of all in the magnets Fe and FeSn, at 1.7 and 2.6 times the measured."}, "notes": ["BoltzTraP2 interpolated the bands from 585 irreducible k-points. The sums over the Fermi surface are at 300 K, without spin–orbit coupling. The plasma frequency is Drude's, unscreened. All electrons are taken to have one mean free path λ, which isn't calculated. Correlations that make electrons heavier are left out.", "These are the figures of the magnetic order that is given, and can change much with that order.", "The remaining notes are on the crystal's structure and ground state.", "r²SCAN puts the magnetic metals Cr, Fe and Co too low in energy beside many of their compounds, so one that has been made can seem unstable, most of all where that element is among its competing phases.", "r²SCAN can give a metal moments that are too large, or that the real one lacks, and can choose the wrong order."], "values": {"plasma_frequency_eV": 5.34, "rms_fermi_velocity_1e5_m_per_s": 3.95, "resistivity_times_mean_free_path_1e-16_ohm_m2": 10.4, "lowest_plasma_frequency_eV": 5.27, "highest_plasma_frequency_eV": 5.47, "resistivity_times_mean_free_path_along_best_axis_1e-16_ohm_m2": 10.2, "resistivity_times_mean_free_path_along_worst_axis_1e-16_ohm_m2": 10.5, "spin_polarisation_of_current_percent": 75}, "structure": {"cell": {"a": 5.125, "c": 8.257}, "sites": [["Co", "1a", 0, 0, 0], ["Co", "3j", 0.4937, 0.5063, 0], ["Co", "3k", 0.8425, 0.1575, 0.5], ["Co", "6n", 0.163, 0.837, 0.2454], ["Pt", "1d", "1/3", "2/3", 0.5], ["Pt", "2i", "2/3", "1/3", 0.2503]], "relaxed_in": "r²SCAN", "starting_structure": "a calculated one from the Alexandria database"}, "ground_state": {"method": "r²SCAN", "program": "dft", "energy_above_hull_meV_per_atom": 40, "magnetic_order": "ferromagnetic"}, "notes_on_the_results": {"notes": ["The plasma frequency is 5.27 eV in the ab plane and 5.47 along c, with a root mean square of 5.34.", "The resistivity times λ is 10.5 × 10⁻¹⁶ Ω m² in the ab plane and 10.2 along c, with a harmonic mean of 10.4.", "The mean plasma frequency is 4.99 eV for the majority spin and 1.90 eV for the minority spin, which add in squares. In these sums the two spins have 0.15 and 0.67 states per eV and atom, with root-mean-square velocities of 8.75 and 1.55 × 10⁵ m/s. With one relaxation time, the current's spin polarisation is 75%, in favour of the majority spin."]}, "run_times": {"this_property": ["r²SCAN single point with band energies, 12 runs (16 atoms, 600 k-points, spin-polarised): from 53 s to 2.3 min (both of those: bands at 160 k-points) on 16 vCPUs (AMD EPYC), summing to 17 min.", "BoltzTraP2, band interpolation and Boltzmann transport, 4 runs (16 atoms): from 41 s (27 bands, 105 irreducible k-points) to 60 s (27 bands, 585 irreducible k-points) on 4 vCPUs (Intel Xeon), summing to 3.2 min.", "Together these used 4.8 vCPU-hours."]}}